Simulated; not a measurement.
{"formula": "ZrIrSn", "space_group": "P-62c", "property": "relaxed structure and ground state", "method": {"name": "PBE", "program": "VASP 6.6.1", "in_general": "The crystal is relaxed with density functional theory in VASP, a plane-wave PAW code, using PBE, a GGA functional, with spin. DFT starts from a learned potential's guess (PET-MAD or PET-OMat) where that lies near the starting structure, and from the starting structure too where the guess goes far. A few collinear magnetic orders are tried wherever a moment survives, and the relaxation keeps the starting symmetry unless such an order lowers it. All this is at 0 K, for perfectly ordered crystals, without zero-point energy, spin–orbit coupling, a Hubbard U or long-range dispersion forces. VASP gives the energies, forces and stresses, and our own optimiser moves the atoms and the cell, with the stress corrected for the finite cutoff."}, "structure": {"cell": {"a": 7.391, "c": 7.404}, "sites": [["Zr", "6h", 0.019, 0.4045, 0.25], ["Ir", "2b", 0, 0, 0.25], ["Ir", "4f", "1/3", "2/3", 0.5393], ["Sn", "6g", 0.7293, 0, 0]], "relaxed_in": "PBE", "starting_structure": "a calculated one from the Materials Project", "before_relaxation": {"space_group": "P-62c", "cell": {"a": 7.352, "c": 7.406}, "sites": [["Zr", "6h", 0.0189, 0.4045, 0.25], ["Ir", "2b", 0, 0, 0.25], ["Ir", "4f", "1/3", "2/3", 0.5385], ["Sn", "6g", 0.7296, 0, 0]]}}, "values": {"volume_Å3_per_atom": 19.46, "density_g_per_cm3": 11.44, "formation_energy_eV_per_atom": -0.746, "band_gap_eV": 0.0, "magnetic_order": "none"}, "notes_on_the_results": {"notes": ["Relaxed ZrIrSn: space group P-62c, 18 atoms in the primitive cell, 19.46 Å³ per atom, 11.44 g/cm³", "Neighbours: Zr has 5 Ir (2 at 2.85, 1 at 2.92 and 2 at 3.04 Å), 6 Sn (2 at 3.09, 2 at 3.11 and 2 at 3.25 Å) and 4 Zr (2 at 3.71 and 2 at 3.73 Å). Ir1 has 6 Sn at 2.73 Å and 3 Zr at 2.92 Å. Ir2 has 3 Sn at 2.74 Å, 6 Zr (3 at 2.85 and 3 at 3.04 Å) and 1 Ir at 3.12 Å. Sn has 4 Ir (2 at 2.73 and 2 at 2.74 Å) and 6 Zr (2 at 3.09, 2 at 3.11 and 2 at 3.25 Å). The shortest Sn–Sn distance is 3.47 Å.", "Formation energy: −0.746 eV per atom, from hcp Zr (space group P6_3/mmc), fcc Ir (space group Fm-3m) and grey Sn (space group Fd-3m).", "Magnetism: no moments. No lower state came from starting with parallel spins.", "Band gap (PBE): none, so it is a metal. The density of states at the Fermi level, averaged over about 0.1 eV, is 0.47 per eV per atom."]}, "run_times": {"this_calculation": ["The learned potential PET-MAD, first guess at the structure, which DFT may not use (18 atoms): 11 s on 4 vCPUs (AMD EPYC).", "VASP, PBE single point, 4 runs (18 atoms): from 77 s (3×3×3 k-mesh, spin-polarised, light settings) to 2.6 min (162 k-points) on 32 vCPUs, summing to 7.5 min.", "The learned potential PET-OMat, finite-difference Hessian to precondition DFT's relaxation (18 atoms): 14 s on 4 vCPUs (AMD EPYC).", "VASP, PBE relaxation (18 atoms, 4×4×4 k-mesh, 2 steps): 3.4 min on 32 vCPUs (AMD EPYC).", "VASP, PBE single point with band energies (18 atoms, 162 k-points, bands at 56 k-points): 8.7 min on 32 vCPUs (AMD EPYC).", "Together these used 10 vCPU-hours."]}}